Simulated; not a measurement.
{"formula": "Cs2LiMnO4", "space_group": "Cmc2_1", "property": "lattice thermal conductivity", "of": {"temperature_K": 600}, "method": {"name": "the phonons' Boltzmann equation with three-phonon, four-phonon and isotope scattering but none by spins, and wave-like tunnelling between branches, on forces from r²SCAN+U", "program": "The DFT code, phono3py 4.13 and FourPhonon 1.3, with our own scripts for the force constants", "known_error": "In our tests near 300 K, some in PBEsol, crystals that were too anharmonic for this method or had imaginary modes came out at 0.3 to 4 times the measured value."}, "notes": ["The crystal is taken as perfectly ordered, and any mixing of its elements on one kind of site, as in a solid solution, would usually lower the conductivity, and greatly if their masses differ widely.", "The forces are those of the antiferromagnetic state that was calculated, at 0 K. Heat that the spins carry is left out, and so is their scattering of phonons. That scattering would lower the lattice's part, above all where the spins are disordered. In our test at 300 K, MnF₂, MnO and MnTe, and NiO and Fe₂O₃ with a U, came out at 0.7 to 1.4 times their measured conductivities, but Cr₂O₃ at 3.4 times.", "An element's sites are numbered in the order in which the structure lists them.", "Wavevectors q are in the reciprocal axes of the conventional cell. After ≡ comes the shortest equivalent one.", "The remaining notes are on the crystal's structure and ground state.", "In our tests on oxides, the gap in r²SCAN with a U missed measured ones by 0.5 eV on average, and was about as often too wide as too narrow.", "r²SCAN+U can choose the wrong magnetic order, or give one to a crystal that really has none."], "caution": "Some of these results are doubtful; see the notes after them.", "values": {"conductivity_W_per_m_K": null}, "structure": {"cell": {"a": 5.985, "b": 12.121, "c": 8.179}, "sites": [["Cs", "4a", 0, 0.0707, 0], ["Cs", "4a", 0, 0.3934, 0.1406], ["Li", "4a", 0, 0.2079, 0.4192], ["Mn", "4a", 0, 0.3017, 0.7005], ["O", "4a", 0, 0.1647, 0.6525], ["O", "4a", 0, 0.3611, 0.5121], ["O", "8b", 0.2339, 0.3366, 0.8036]], "relaxed_in": "r²SCAN+U (U = 1.7 eV on Mn)", "starting_structure": "a calculated one from the Materials Project"}, "ground_state": {"method": "r²SCAN+U", "program": "dft", "energy_above_hull_meV_per_atom": 0, "magnetic_order": "antiferromagnetic", "kind_of_order_is_decided_in_this_method": false}, "notes_on_the_results": {"notes": ["The conductivity isn't settled, since at 600 K the calculated widths of its phonons are on average 11.1% of their frequencies, and we trust this perturbation theory only up to 8%. Without four-phonon scattering, whose calculated rates are unsure once they are so high, the mean width would be 5.5%. The fitted force constants give no imaginary phonon.", "The solution itself came to 0.66 W/(m K), as a mean over directions. That and the figures below may be far off, and count as no values. In our tests, crystals that were too anharmonic mostly came out at 0.4 to 0.9 times their measured conductivities, but CuI at 4 times. The force constants were fitted to the forces in 86 randomly displaced supercells, with Born charges found by perturbation theory with PBEsol+U, on the crystal as relaxed in that, with a U of 3.9 eV on Mn.", "By direction, the solution came to 0.88 W/(m K) along a, 0.45 along b and 0.66 along c.", "The heat capacity is 2.08 MJ/(m³ K). In displacements as large as classical thermal motion's, the cubic forces are 28% of the harmonic ones. The strongest bonds set that figure, which says little of a loosely held atom. Over all the modes, most of which carry little heat, the phonons' widths are on average 11.1% of their frequencies, and would be 5.5% without four-phonon scattering. Four-phonon collisions make 28% of the scattering of those that carry the heat.", "Half of the heat is carried by phonons below 33 cm⁻¹, and nine tenths below 167, in a spectrum that reaches 853 and whose widest gap runs from 519 to 747. Half is carried by free paths of over 4.9 nm, in modes that hold 1.1% of the heat capacity. Half is carried by phonons that are faster than 1.6 km/s, and half by those that live longer than 2.5 ps. These medians follow whichever modes still carry the heat, so more scattering can raise them.", "By frequency, in steps of 50 cm⁻¹ from zero, the shares of the heat are 70, 13, 6, 2, 0, 0 and 5%, with 4% above 350. By branch, counted from the lowest at each wavevector, the first 6 carry 24, 23, 22, 2, 2 and 1%, and the other 42 together 26%.", "These are the 8 modes with the largest shares of the heat on this mesh of 450 wavevectors, each with its number of equivalent wavevectors, its frequency, speed and lifetime, and their joint share: branch 3 at q = (1/9, 1/5, 0), ×4, 29 cm⁻¹, 3.5 km/s, 6.6 ps, 3.7%; branch 3 at q = (1/9, 0, 0), ×2, 26 cm⁻¹, 3.8 km/s, 8.5 ps, 3.5%; branch 3 at q = (0, 1/5, 0), ×2, 18 cm⁻¹, 3.2 km/s, 12 ps, 2.8%; branch 3 at q = (1/9, 1/5, 1/5), ×8, 37 cm⁻¹, 2.8 km/s, 3.0 ps, 2.3%; branch 2 at q = (1/9, 0, 0), ×2, 10 cm⁻¹, 1.7 km/s, 26 ps, 2.0%; branch 3 at q = (0, 1/5, 1/5), ×4, 32 cm⁻¹, 3.1 km/s, 3.7 ps, 2.0%; branch 2 at q = (1/9, 1/5, 0), ×4, 18 cm⁻¹, 2.2 km/s, 8.2 ps, 1.9%; branch 3 at q = (1/9, 0, 1/5), ×4, 35 cm⁻¹, 3.0 km/s, 3.5 ps, 1.8%. The modes nearest Γ also stand for the longer waves that the mesh misses, so their shares, and those of the lowest frequencies, depend on the mesh. The four-phonon rates are sampled at random, so the lifetime and share of a mode that is scattered mostly that way can be far off.", "It would be 29% higher without four-phonon scattering, the same with one isotope of each element, and the same by relaxation times, which treat every collision as resisting the flow. Tunnelling between modes gives 43% of it, or 0.28 W/(m K), which is left out of the shares of the heat above. Our own correction for the longest sound waves, which phono3py's mesh samples poorly, gives 7% of the conductivity. In grains of 100 nm, whose walls scatter every phonon, it is 0.63 W/(m K), or 95% as much. That includes 0.29 W/(m K) of tunnelling, which was calculated again with the walls' scattering added to the modes' widths. Of the heat in those grains, tunnelling aside, half is carried below 35 cm⁻¹ and nine tenths below 195, and the lowest three branches carry 66%. With tunnelling, the conductivity within such a grain is 0.84 W/(m K) along a, 0.42 along b and 0.63 along c. Tunnelling isn't calculated again for the mean values without four-phonon scattering and with one isotope of each element, but is held at 0.28 W/(m K).", "By the fitted force constants, the lowest optical mode at Γ is 45 cm⁻¹, with 88% of its kinetic energy on Cs (46% on Cs1 and 42% on Cs2); and the lowest mode of the waves that double the cell, at the zone-boundary point q = (1, 0, 0) ≡ (0, 1, 0), is 19 cm⁻¹, moving the atoms mostly along c, with 70% of its kinetic energy on Cs (37% on Cs2 and 32% on Cs1), 15% on O and 13% on Mn. Under 40 cm⁻¹ the fit can be off by tens of cm⁻¹, and can hide a weak instability. A mode can be low because its atoms are heavy, so these shares needn't show which atom is held most loosely.", "At 600 K its phonons are strongly damped. Heat then also shifts their frequencies, which is left out, and can change the value by a third or more.", "A separate calculation of its harmonic spectrum, by frozen waves, found no imaginary mode at its own wavevectors.", "The remaining notes are on the crystal's structure and ground state.", "The magnetic order is undecided, since the lowest states are too close to rank with confidence.", "The gap depends on the order: in r²SCAN+U and on the same k-points, another state, with a net moment of 2.0 μB per formula unit, has a gap that is 0.06 eV narrower."]}, "run_times": {"this_property": ["Drawing of randomly displaced supercells: 1 s on 4 vCPUs (AMD EPYC).", "r²SCAN+U single point, 5 runs (80 atoms, 4 k-points, spin-polarised): 3 to 4 s each on one H100 GPU, summing to 18 s.", "r²SCAN+U single point, 43 runs (spin-polarised): from 10 s (48 atoms, 4 k-points) to 49 s (80 atoms, 4 k-points) on 16 vCPUs, summing to 16 min.", "r²SCAN+U single point, 42 runs (spin-polarised): from 27 s (48 atoms, 4 k-points) to 5.3 min (80 atoms, 4 k-points) on 4 vCPUs, summing to 54 min.", "PBEsol+U single point, 5 runs (16 atoms, spin-polarised): from 11 s (24 k-points, light settings) to 1.7 min (160 k-points) on 4 vCPUs, summing to 2.5 min.", "PBEsol+U search for the lowest filling of the orbitals, 2 runs (16 atoms, 12 k-points, spin-polarised, light settings): 10 s each on 4 vCPUs (Intel Xeon 6975P-C).", "PBEsol+U relaxation (16 atoms, 45 k-points, spin-polarised, 5 steps): 31 s on 4 vCPUs (AMD EPYC 9R45).", "PBEsol+U single point with band energies, 2 runs (16 atoms, 160 k-points, spin-polarised): 82 s (bands at 15 k-points) and 1.8 min (bands at 62 k-points) on 4 vCPUs (Intel Xeon).", "PBEsol+U DFPT permittivity and Born charges with their ground state (16 atoms, 72 k-points, 288-point k-mesh for the field's response in a reduced basis, 480-point k-mesh for the sum of the electric susceptibility, spin-polarised): 4.3 min on 16 vCPUs (AMD EPYC).", "phono3py and FourPhonon, phonon Boltzmann transport with three-phonon scattering and randomly sampled four-phonon processes, after a fit of force constants to given forces (16 atoms, 450 three-phonon q-points): 2.6 min on 16 vCPUs (AMD EPYC).", "Together these used 10 vCPU-hours and 18 s of an H100."]}}